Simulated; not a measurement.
{"formula": "NdPdBi", "space_group": "F-43m", "property": "lattice thermal conductivity", "of": {"temperature_K": 600}, "method": {"name": "the phonons' Boltzmann equation with three-phonon, four-phonon and isotope scattering, and wave-like tunnelling between branches, on forces from r²SCAN+rVV10", "program": "Our DFT code, phono3py 4.13 and FourPhonon 1.3, with our own scripts for the force constants", "known_error": "In our test of r²SCAN near 300 K on 44 crystals that are bonded in three dimensions, it lay typically 13% above single crystals' measured values and 50% above polycrystals', and one in ten was off by a factor of 2."}, "notes": ["The crystal is taken as perfectly ordered, and any mixing of its elements on one kind of site, as in a solid solution, would usually lower the conductivity, and greatly if their masses differ widely.", "The conductivity is a mean over directions, for the perfect lattice as it is at 0 K, whether or not that survives to this temperature.", "The force constants were fitted to the forces in 78 randomly displaced supercells, without the long-range forces of Born charges, for which the crystal's gap in r²SCAN+rVV10 is too narrow.", "The strongest bonds set the cubic forces' share, which says little of a loosely held atom.", "The carriers' medians are weighted by the heat that each mode carries, and that of the free path needn't be the product of the other two. These medians follow whichever modes still carry the heat, so more scattering can raise them.", "Branches are counted from the lowest at each wavevector.", "The phonons' mesh has 4,913 wavevectors, and a listed mode's share of the heat is that of all its equivalent wavevectors together. The modes nearest Γ also stand for the longer waves that the mesh misses, so their shares, and those of the lowest frequencies, depend on the mesh.", "Tunnelling between branches is in the conductivity, and is left out of the shares of the heat and of the medians.", "The 4f levels of Nd, which scatter phonons and hold heat in a real crystal, are left out.", "Wavevectors q are in the reciprocal axes of the conventional cell.", "The vibrations are calculated without spin–orbit coupling, which can shift them with such heavy atoms.", "Our tests of these vibrations against measurement had no crystal with a partly filled 4f shell in the core.", "The remaining notes are on the crystal's structure and ground state.", "Nd is calculated as trivalent, with its 4f electrons held in the core, so their moment and levels are left out. Its PAW file is pslibrary's, regenerated with an added f projector that was set by agreement with VASP.", "The ground state leaves out spin–orbit coupling, which may narrow or close its gap.", "Without spin–orbit coupling, the gap in r²SCAN+rVV10 of a compound of Pb, Bi or Po can be far wider than the real one, as it is in PbTe and Bi₂Te₃."], "caution": "The crystal's structure or ground state is in some doubt; see the notes after the results.", "values": {"conductivity_W_per_m_K": 2.5, "isotopically_pure_conductivity_W_per_m_K": 2.5, "conductivity_in_100_nm_grains_W_per_m_K": 1.8, "frequency_below_which_heat_is_carried_in_100_nm_grains_cm-1": {"50%": 61, "90%": 101}, "percent_of_heat_by_the_lowest_three_branches_in_100_nm_grains": 84, "lattice_thermal_diffusivity_mm2_per_s": 1.6, "isochoric_heat_capacity_MJ_per_m3_K": 1.58, "heat_carriers": {"median_free_path_nm": 14, "median_speed_km_per_s": 1.9, "median_lifetime_ps": 5.8, "percent_of_heat_capacity_that_carries_half_the_heat": 2.2}, "frequency_below_which_heat_is_carried_cm-1": {"50%": 51, "90%": 95}, "percent_of_heat_by_frequency_cm-1": {"0 to 20": 20, "20 to 40": 21, "40 to 60": 18, "60 to 80": 20, "80 to 100": 13, "100 to 120": 6, "over 120": 2}, "percent_of_heat_by_branch": {"1": 23, "2": 28, "3": 37, "4": 4, "5": 3, "6": 4, "7 to 9": 1}, "modes_that_carry_the_most_heat": [{"branch": 3, "at": "q = (1/17, 1/17, 1/17)", "equivalent_wavevectors": 8, "frequency_cm-1": 19, "speed_km_per_s": 3.7, "lifetime_ps": 55, "percent_of_heat": 4.9}, {"branch": 3, "at": "q = (2/17, 0, 0)", "equivalent_wavevectors": 6, "frequency_cm-1": 22, "speed_km_per_s": 3.8, "lifetime_ps": 61, "percent_of_heat": 4.0}, {"branch": 2, "at": "q = (1/17, 1/17, 1/17)", "equivalent_wavevectors": 8, "frequency_cm-1": 10, "speed_km_per_s": 2.0, "lifetime_ps": 120, "percent_of_heat": 3.4}, {"branch": 1, "at": "q = (1/17, 1/17, 1/17)", "equivalent_wavevectors": 8, "frequency_cm-1": 10, "speed_km_per_s": 2.0, "lifetime_ps": 120, "percent_of_heat": 3.4}, {"branch": 3, "at": "q = (3/17, 1/17, 1/17)", "equivalent_wavevectors": 24, "frequency_cm-1": 36, "speed_km_per_s": 3.6, "lifetime_ps": 15, "percent_of_heat": 2.8}, {"branch": 3, "at": "q = (2/17, 2/17, 0)", "equivalent_wavevectors": 12, "frequency_cm-1": 30, "speed_km_per_s": 3.6, "lifetime_ps": 19, "percent_of_heat": 1.9}, {"branch": 2, "at": "q = (2/17, 2/17, 0)", "equivalent_wavevectors": 12, "frequency_cm-1": 17, "speed_km_per_s": 2.1, "lifetime_ps": 55, "percent_of_heat": 1.8}, {"branch": 1, "at": "q = (2/17, 0, 0)", "equivalent_wavevectors": 6, "frequency_cm-1": 11, "speed_km_per_s": 1.9, "lifetime_ps": 96, "percent_of_heat": 1.7}], "heat_capacity_weighted_anharmonic_linewidth_percent_of_frequency": 2.1, "cubic_forces_at_classical_thermal_displacements_percent_of_harmonic": 23, "four_phonon_percent_of_heat_carrying_phonons_scattering": 13, "tunnelling_percent_of_conductivity": 2}, "structure": {"cell": {"a": 6.785}, "sites": [["Nd", "4a", 0, 0, 0], ["Pd", "4c", 0.25, 0.25, 0.25], ["Bi", "4b", 0.5, 0.5, 0.5]], "relaxed_in": "r²SCAN+rVV10", "starting_structure": "a calculated one from the Materials Project"}, "ground_state": {"method": "r²SCAN+rVV10", "program": "our DFT code", "energy_above_hull_meV_per_atom": 0, "magnetic_order_without_4f_moments": "none"}, "notes_on_the_results": {"notes": ["The conductivity would be 21% higher without four-phonon scattering, and unchanged in the relaxation-time approximation.", "Our own correction for the longest sound waves, which phono3py's mesh samples poorly, gives 9% of the conductivity.", "The grains' walls are taken to scatter every phonon. The conductivity in grains includes 0.06 W/(m K) of tunnelling, which was calculated again with the walls' scattering added to the modes' widths.", "By the fitted force constants, the lowest optical mode at Γ is 117 cm⁻¹, with 52% of its kinetic energy on Bi, 35% on Pd and 13% on Nd; and the lowest mode of the waves that double the cell, at L, is 66 cm⁻¹, moving the atoms mostly across the wavevector, with 41% of its kinetic energy on Pd, 35% on Bi and 24% on Nd. A mode can be low because its atoms are heavy, so these shares needn't show which atom is held most loosely.", "A separate calculation of its harmonic spectrum, by frozen waves, found no imaginary mode at its own wavevectors.", "The remaining notes are on the crystal's structure and ground state.", "Learned potentials relaxed some other structures of this formula and put them higher, and DFT didn't calculate them, so one may still be lower.", "A further run in VASP shows that spin–orbit coupling may open, close or invert a gap in the ground state."]}, "run_times": {"this_property": ["Drawing of randomly displaced supercells: 1 s on 4 vCPUs (Intel Xeon).", "Our DFT code, r²SCAN+rVV10 single point, 82 runs: from 12 s (18 atoms, 30 k-points) to 70 s (30 atoms, 80 k-points) on 16 vCPUs (AMD EPYC), summing to 36 min.", "phono3py and FourPhonon, phonon Boltzmann transport with three-phonon scattering and randomly sampled four-phonon processes, after a fit of force constants to given forces (3 atoms, 4,913 three-phonon q-points): 79 s on 16 vCPUs (Intel Xeon).", "Together these used 9.9 vCPU-hours."]}}